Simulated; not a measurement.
{"formula": "La6RhO12", "space_group": "R-3", "property": "phonon spectrum", "method": {"name": "harmonic phonons by finite displacements in r²SCAN", "program": "The DFT code for the forces and phonopy 4.13 for the interpolation, with our own scripts for the force constants and sums", "known_error": "In our tests of r²SCAN on magnetic insulators, mostly with a U, the highest optical frequency at Γ, without any longitudinal shift, was typically 1% from the measured one and at worst 35% (17 crystals), and the entropy, which lacks the spins' part, up to 22% too low (4)."}, "notes": ["The force constants are from frozen waves at 4 distinct wavevectors, on a superlattice that is at least 13 Å across.", "The LO–TO splitting is from Born charges and ε∞ found by perturbation theory with PBEsol+U, on the crystal as relaxed in PBEsol+U, with a U of 3.5 eV on Rh, so the longitudinal modes and the highest frequency are less sure than the rest.", "The sums over the modes are given whether or not the crystal survives to each temperature, and leave out anharmonicity, thermal expansion and the spins' part.", "An instability between the calculated wavevectors could be missed, as could a weak one to a uniform strain.", "The Debye temperature is that of a Debye spectrum with the same mean frequency, and can lie far from the usual one, which rests on the sound waves.", "The dispersion's lines are in the reciprocal axes of the conventional cell, and run from Γ up to the wave that doubles the primitive cell. A point with * is interpolated, which is least sure for the lowest branches, and can make a real mode imaginary. At ζ = 0 the longitudinal modes have their shift for that direction.", "Wavevectors q are in the reciprocal axes of the conventional cell. After ≡ comes the shortest equivalent one.", "The remaining notes are on the crystal's structure and ground state.", "r²SCAN can choose the wrong magnetic order, or give one to a crystal that really has none."], "caution": "The crystal's structure or ground state is in some doubt; see the notes after the results.", "structure": {"cell": {"a": 10.286, "c": 9.934}, "sites": [["La", "18f", 0.0486, 0.2566, 0.6489], ["Rh", "3a", 0, 0, 0], ["O", "18f", 0.0381, 0.2281, 0.4052], ["O", "18f", 0.0428, 0.178, 0.894]], "relaxed_in": "r²SCAN", "starting_structure": "a calculated one from the Alexandria database"}, "values": {"has_imaginary_modes": false, "highest_frequency_cm-1": 616, "optical_frequencies_at_gamma_cm-1": [83, 83, 95, 105, 105, 106, 110, 110, 125, 133, 133, 150, 168, 170, 170, 174, 174, 188, 199, 212, 212, 236, 236, 264, 275, 275, 284, 286, 286, 290, 308, 308, 317, 317, 343, 347, 352, 362, 362, 366, 368, 368, 392, 434, 434, 441, 461, 461, 511, 517, 517, 550, 550, 613], "frequencies_at_zone_boundary_cm-1": {"q = (0, 1/2, 1)": [61, 69, 73, 84, 93, 93, 100, 107, 112, 117, 118, 123, 128, 133, 143, 148, 152, 171, 172, 178, 183, 191, 206, 208, 238, 253, 258, 265, 272, 272, 282, 294, 300, 307, 311, 323, 342, 343, 352, 355, 357, 358, 370, 380, 403, 415, 421, 426, 455, 459, 494, 529, 538, 540, 550, 603, 609], "q = (1/2, 0, 1/2)": [62, 63, 65, 68, 83, 92, 93, 110, 112, 119, 124, 128, 128, 133, 134, 146, 167, 170, 177, 181, 184, 198, 207, 212, 235, 244, 263, 266, 276, 276, 282, 286, 297, 316, 320, 321, 339, 346, 354, 357, 359, 366, 372, 387, 403, 410, 412, 436, 457, 469, 484, 521, 531, 540, 543, 590, 611], "q = (0, 0, 3/2) ≡ (0, 1, 1/2)": [74, 74, 86, 86, 93, 103, 103, 106, 113, 113, 117, 119, 128, 128, 134, 134, 153, 166, 166, 175, 186, 198, 204, 204, 235, 235, 257, 257, 277, 283, 284, 284, 299, 319, 319, 330, 338, 341, 341, 353, 359, 359, 363, 363, 412, 412, 439, 447, 447, 451, 464, 533, 547, 547, 587, 587, 606]}, "dispersion_cm-1": {"(ζ, 0, 0)": {"ζ = 0": [0, 0, 0, 83, 83, 95, 105, 105, 106, 110, 114, 125, 133, 150, 157, 168, 170, 174, 174, 174, 188, 199, 212, 212, 236, 237, 264, 275, 275, 284, 286, 290, 296, 308, 308, 317, 343, 347, 352, 361, 362, 362, 366, 368, 392, 417, 434, 434, 441, 461, 499, 511, 517, 550, 550, 550, 613], "ζ = 3/4*": [66, 67, 77, 81, 86, 90, 99, 102, 109, 117, 122, 128, 132, 134, 145, 149, 154, 163, 170, 174, 187, 195, 201, 211, 241, 252, 259, 264, 271, 273, 280, 291, 304, 308, 320, 330, 338, 343, 349, 350, 357, 360, 369, 384, 393, 413, 418, 435, 445, 460, 497, 528, 534, 544, 566, 589, 612], "ζ = 3/2": [61, 69, 73, 84, 93, 93, 100, 107, 112, 117, 118, 123, 128, 133, 143, 148, 152, 171, 172, 178, 183, 191, 206, 208, 238, 253, 258, 265, 272, 272, 282, 294, 300, 307, 311, 323, 342, 343, 352, 355, 357, 358, 370, 380, 403, 415, 421, 426, 455, 459, 494, 529, 538, 540, 550, 603, 609]}, "(ζ, ζ, 0)": {"ζ = 0": [0, 0, 0, 83, 83, 95, 105, 105, 106, 110, 114, 125, 133, 150, 157, 168, 170, 174, 174, 174, 188, 199, 212, 212, 236, 237, 264, 275, 275, 284, 286, 290, 296, 308, 308, 317, 343, 347, 352, 361, 362, 362, 366, 368, 392, 417, 434, 434, 441, 461, 499, 511, 517, 550, 550, 550, 613], "ζ = 1/3*": [53, 58, 78, 81, 88, 95, 101, 103, 110, 114, 117, 127, 128, 134, 143, 151, 157, 169, 176, 180, 188, 192, 202, 215, 239, 250, 257, 263, 267, 278, 284, 289, 299, 307, 320, 325, 335, 347, 349, 355, 359, 362, 365, 390, 399, 414, 422, 424, 448, 462, 496, 527, 530, 541, 552, 587, 616], "ζ = 1/2": [61, 69, 73, 84, 93, 93, 100, 107, 112, 117, 118, 123, 128, 133, 143, 148, 152, 171, 172, 178, 183, 191, 206, 208, 238, 253, 258, 265, 272, 272, 282, 294, 300, 307, 311, 323, 342, 343, 352, 355, 357, 358, 370, 380, 403, 415, 421, 426, 455, 459, 494, 529, 538, 540, 550, 603, 609]}, "(0, 0, ζ)": {"ζ = 0": [0, 0, 0, 83, 83, 95, 105, 105, 106, 110, 110, 125, 133, 133, 162, 168, 170, 170, 174, 174, 188, 199, 212, 212, 236, 236, 275, 275, 283, 284, 286, 286, 308, 308, 317, 317, 329, 344, 347, 362, 362, 366, 368, 368, 377, 434, 434, 441, 461, 461, 463, 517, 517, 535, 550, 550, 613], "ζ = 3/4*": [61, 61, 80, 80, 83, 86, 91, 91, 115, 115, 127, 134, 134, 138, 144, 154, 157, 157, 174, 174, 188, 201, 203, 203, 248, 248, 263, 263, 273, 281, 281, 286, 314, 314, 328, 331, 338, 338, 348, 357, 357, 362, 371, 378, 378, 415, 415, 440, 458, 458, 498, 531, 533, 533, 576, 576, 608], "ζ = 3/2": [74, 74, 86, 86, 93, 103, 103, 106, 113, 113, 117, 119, 128, 128, 134, 134, 153, 166, 166, 175, 186, 198, 204, 204, 235, 235, 257, 257, 277, 283, 284, 284, 299, 319, 319, 330, 338, 341, 341, 353, 359, 359, 363, 363, 412, 412, 439, 447, 447, 451, 464, 533, 547, 547, 587, 587, 606]}}, "density_of_states": {"bin_width_cm-1": 40, "percent_of_modes": [0, 6, 12, 11, 9, 5, 9, 9, 11, 6, 6, 4, 2, 6, 2, 2]}, "mean_frequency_cm-1": 278, "mean_frequency_by_element_cm-1": {"La": 135, "Rh": 246, "O": 351}, "debye_temperature_of_the_mean_frequency_K": 532, "widest_gap_cm-1": 17, "branch_groups": [{"branches": 24, "range_cm-1": [0, 217], "kinetic_energy_percent": {"La": 71, "O": 22}}, {"branches": 27, "range_cm-1": [234, 501], "kinetic_energy_percent": {"O": 93}}, {"branches": 6, "range_cm-1": [511, 616], "kinetic_energy_percent": {"O": 94}}], "zero_point_energy_meV_per_atom": 51.6, "vibrational_free_energy_meV_per_atom": {"50 K": 51, "100 K": 49, "200 K": 37, "298 K": 16, "600 K": -87, "1000 K": -281}, "vibrational_entropy_J_per_K_mol_atoms": {"50 K": 1.9, "100 K": 6.7, "200 K": 16.5, "298 K": 24.2, "600 K": 40.1, "1000 K": 52.5}, "isochoric_heat_capacity_J_per_K_mol_atoms": {"50 K": 4.2, "100 K": 10.2, "200 K": 17.7, "298 K": 21.0, "600 K": 23.8, "1000 K": 24.5}, "isochoric_specific_heat_at_298_K_J_per_g_K": 0.354, "mean_on_site_force_constant_N_per_m": {"La": 190, "Rh": 497, "O": 131}, "rms_displacement_along_one_axis_at_298_K_Å": {"La": 0.074, "Rh": 0.062, "O": 0.09}, "rms_displacement_along_one_axis_at_0_K_Å": {"La": 0.033, "Rh": 0.031, "O": 0.06}, "rms_displacement_by_axis_at_298_K_Å": {"La": {"c": 0.073, "perpendicular to c": 0.075}, "Rh": {"c": 0.061, "perpendicular to c": 0.063}, "O": {"c": 0.088, "perpendicular to c": 0.092}}}, "ground_state": {"method": "r²SCAN", "program": "dft", "energy_above_hull_meV_per_atom": 45, "magnetic_order": "ferromagnetic", "kind_of_order_is_decided_in_this_method": false}, "notes_on_the_results": {"notes": ["The optical frequencies at Γ are without the shift of the longitudinal modes, which takes none above the highest.", "The zone's boundary is listed only where a wave doubles the cell. The softest mode there has 89% of its kinetic energy on La and 11% on O. La moves furthest.", "The forces are those of its calculated ferromagnetic order at 0 K.", "The remaining notes are on the crystal's structure and ground state.", "The magnetic order is undecided, since the lowest states are too close to rank with confidence.", "The gap depends on the order: in r²SCAN and on the same k-points, another state, with opposed spins and no net moment, has a gap that is 0.06 eV wider.", "Without a U, the gap in r²SCAN of a compound with moments on an open d shell can be several times too narrow.", "The ground state leaves out spin–orbit coupling, which is strong on Rh, and can change or remove the moments, and with them the order and any gap."]}, "run_times": {"this_property": ["r²SCAN single point, 92 runs (spin-polarised): from 29 s (19 atoms, 160 k-points) to 2.2 min (38 atoms, 80 k-points) on 16 vCPUs, summing to 2.2 h.", "PBEsol+U single point, 3 runs (19 atoms, spin-polarised): from 11 s (3×3×3 k-mesh, light settings) to 17 s (54 k-points) on 4 vCPUs (AMD EPYC), summing to 40 s.", "PBEsol+U single point, 2 runs (19 atoms, spin-polarised): 15 s (162 k-points) and 16 s (160 k-points) on 16 vCPUs (AMD EPYC).", "PBEsol+U relaxation (19 atoms, 81 k-points, spin-polarised, 7 steps): 14 s on 16 vCPUs (AMD EPYC).", "PBEsol+U search for the lowest filling of the orbitals (19 atoms, 3×3×3 k-mesh, spin-polarised, light settings): 91 s on 4 vCPUs (AMD EPYC).", "PBEsol+U single point with band energies, 3 runs (19 atoms, 162 k-points, spin-polarised): from 15 s (bands at 15 k-points) to 27 s (bands at 81 k-points) on 16 vCPUs (AMD EPYC), summing to 60 s.", "PBEsol+U DFPT permittivity and Born charges with their ground state (19 atoms, 162 k-points, further k-points of its own for the field's response, spin-polarised): 1.9 min on 16 vCPUs (AMD EPYC).", "phonopy, phonon spectrum and thermal properties from given force constants (19 atoms): 3 s on 4 vCPUs (AMD EPYC).", "phonopy, phonon density of states from given force constants (19 atoms): 2 s on 4 vCPUs (AMD EPYC).", "phonopy, phonon dispersion from given force constants (19 atoms): 2 s on 4 vCPUs (AMD EPYC).", "Together these used 37 vCPU-hours."]}}